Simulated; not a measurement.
{"formula": "Ba2HfTiO6", "space_group": "P4mm", "property": "point defect", "of": {"defect": "Ba vacancy"}, "method": {"name": "DD-RSH-CAM supercell at one k-point, with the atoms held where r²SCAN left them after a search in PBEsol, and corrected for its size", "program": "VASP 6.6.1, with our DFT code for the band gap and the permittivities, and pydefect 0.10.1 for the correction"}, "notes": ["Charges from +2 to −2 were calculated, in a supercell of 80 atoms whose images lie 11.5 Å apart. There, at one mean-value k-point, away from Γ, VASP relaxed 36 defect structures with PBEsol, and then, with r²SCAN, the best at each charge that the defect held. A relaxation stops, often at its first step in the second functional, once it is predicted to gain under 4 meV more in the first or 8 meV in the second, and that gain is counted. One that runs out of steps may have up to 50 meV left. The size correction (after Kumagai and Oba) uses a static permittivity of 24 to 56 by axis.", "At a charge of 0 or above, the vacancy's holes can bond the anions around it in many ways. So further starting structures brought those anions together, or moved one towards the empty site. The most promising new structures, if any, were also relaxed in r²SCAN, and count where it finds them clearly lower. A still lower one isn't ruled out.", "Only the nearest neighbours are listed, so longer bonds may be left out.", "The remaining notes are on the crystal's structure and ground state.", "The gap in r²SCAN is typically 20 to 30% too narrow, by our tests."], "caution": "Some of these results are doubtful; see the notes after them.", "values": {"host_band_gap_eV": 5.23, "stable_charges": null, "transition_levels": [{"charges": "+2/+1", "above_valence_band_eV": 1.2, "below_conduction_band_eV": 4.03}, {"charges": "+1/-2", "above_valence_band_eV": null, "below_conduction_band_eV": null}]}, "structure": {"cell": {"a": 5.75, "c": 4.173}, "sites": [["Ba", "2c", 0.5, 0, 0], ["Hf", "1a", 0, 0, 0.4912], ["Ti", "1b", 0.5, 0.5, 0.529], ["O", "1a", 0, 0, 0.9874], ["O", "1b", 0.5, 0.5, 0.9613], ["O", "4d", 0.257, 0.257, 0.4826]], "relaxed_in": "r²SCAN", "starting_structure": "a calculated one, made by putting other elements into a structure from the Materials Project or the Crystallography Open Database and relaxing it with the learned potential PET-OMat"}, "ground_state": {"method": "r²SCAN", "program": "our DFT code", "energy_above_hull_meV_per_atom": 2, "magnetic_order": "none"}, "notes_on_the_results": {"notes": ["VASP then ran DD-RSH-CAM on five of the defect's structures and on the perfect cell, with the atoms held. Those are the states that were stable in r²SCAN or might become so, and the hybrid hasn't tested any other charge. The valence-band top is the perfect cell's highest level, moved by r²SCAN's step from its k-point to the true top, and the gap of 5.2 eV is DD-RSH-CAM's by our DFT code. These values leave out spin–orbit coupling, which hardly changes the ground state's gap. DD-RSH-CAM's share of exact exchange falls from 100% at short range to 21% at long range, which is the inverse of the crystal's electronic permittivity, and is half way between at 0.3 Å. Where a band edge is made of d levels whose shell isn't full, DD-RSH-CAM's gap can be far too wide: by 1 to 3 eV in the monoxides from MnO to NiO (Liu et al., 2020, J. Phys.: Condens. Matter 32, 015502). In our tests it is 0.7 eV too wide in TiO₂, whose shell is empty, and in LiCoO₂, whose cobalt has no moment, it is 6.5 eV where HSE06 gives 4.2.", "The study in r²SCAN has these doubts. The closed shell at a charge of 0 came out unstable beside a stable open one, from whose structure it wasn't started. So a lower form or spin of it may have been missed, and its energy and levels aren't settled. The hybrid ran only on its structures, so a level beside a charge of 0 isn't settled here either.", "As the Fermi level rises through the gap, the defect's charge seems to go from +2 to +1, then −2. (+2/+1) lies 1.20 eV above the valence-band top and 4.03 eV below the conduction-band bottom. (+1/−2) isn't settled, and came out 1.41 eV above the valence-band top and 3.81 eV below the conduction-band bottom. It takes more than one electron at once (negative U), and there the charge 0 lies 0.02 eV higher and −1 lies 0.22 eV higher.", "Counting from the valence-band top, the study from r²SCAN's energies, in HSE06's gap of 4.1 eV, has (+2/+1) at 0.39 eV; (+1/−2) at 0.62 eV. That puts (+2/+1) 3.66 eV and (+1/−2) 3.43 eV below HSE06's conduction-band bottom. Not all of that study's levels are settled.", "At a charge of −2, its 12 nearest O (at first 2.86 to 2.97 Å away) move about 0.1 Å outwards, and its 2 nearest Ti (at first 3.48 Å away) move about 0.05 Å inwards. At a charge of +1, with one unpaired electron and 87% of the atoms' spin on two O, one O atom nearby moves 1.5 Å, and then has 1 O at 1.37 Å. At a charge of +2, one O atom nearby moves 1.8 Å towards the site, and then has 2 O at 1.49 Å.", "At a charge of +1, DD-RSH-CAM leaves a force of 2.3 eV/Å, net of any in the perfect cell, on an atom, so that state might gain up to some tenths of an eV by relaxing.", "In the study in r²SCAN, the last hole at a charge of +2 is bound hardly more deeply, if at all, than one that traps itself in the perfect crystal, which gains 0.26 eV with its self-interaction avoided. So it may belong or pass to the host, and that charge may not be stable."], "on_the_method": {"known_error": "This sort of defect wasn't checked systematically, but donors' levels deeper than 0.1 eV were 0.4 eV from measured ones on average, and anion vacancies' 0.2 eV."}}, "run_times": {"this_property": ["Our DFT code, r²SCAN DFPT permittivity and Born charges with their ground state (10 atoms, 175 k-points, further k-points of its own for the field's response): 14 s on 16 vCPUs (AMD EPYC).", "Our DFT code, RPA@r²SCAN dielectric matrix at one q-point with its ground state (10 atoms, 4 k-points, 1,238 empty bands, 150 eV screening cutoff): 19 s on 16 vCPUs (Intel Xeon).", "Our DFT code, DD-RSH-CAM single point (10 atoms, 64 k-points): 18 s on 16 vCPUs (AMD EPYC).", "Our DFT code, DD-RSH-CAM's screened stand-in single point with band energies (10 atoms, 64 k-points, bands at 1 k-point): 32 s on 16 vCPUs (AMD EPYC).", "Our DFT code, r²SCAN single point (10 atoms, 72 k-points): 6 s on 4 vCPUs (AMD EPYC 9R45).", "Our DFT code, HSE06 single point with band energies (10 atoms, 64 k-points, bands at 1 k-point): 40 s on 16 vCPUs (AMD EPYC).", "Our DFT code, r²SCAN single point with band energies (10 atoms, 175 k-points, bands at 4 k-points): 6 s on 4 vCPUs (AMD EPYC 9R45).", "Our DFT code, r²SCAN DFPT Γ-point phonons, permittivity and Born charges with their ground state (10 atoms, 175 k-points, further k-points of its own for the field's response): 68 s on 4 vCPUs (AMD EPYC 9R45).", "pydefect, finite-size charge corrections, 39 runs: 2 to 3 s each on 4 vCPUs, summing to 93 s.", "Its runs, timed or not, include those on the perfect crystal, and the semilocal search for the defect's structures."]}}